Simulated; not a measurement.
{"formula": "Zr3TiS8", "space_group": "R-3m", "property": "spin–orbit splittings at the band edges", "method": {"name": "r²SCAN with spin–orbit coupling", "program": "dft", "known_error": "In our tests on 11 semiconductors with no atom heavier than tellurium, r²SCAN's split-off energies were typically 5% under the measured ones (in Carrier and Wei, arXiv:cond-mat/0403409), while its gaps are usually too narrow, and its spin splittings have had only one test against measurement (Sakano et al., arXiv:1205.3005)."}, "notes": ["The bands, and so the gap, were made self-consistent with spin–orbit coupling, with no atom moved.", "The crystal has an inversion, which with time reversal keeps every level twofold, so no band's spins are split.", "Coordinates of k are in the reciprocal axes of the conventional cell."], "caution": "The crystal's structure or ground state is in some doubt; see the notes after the results.", "structure": {"cell": {"a": 7.235, "c": 17.923}, "sites": [["Zr", "9d", 0.5, 0, 0.5], ["Ti", "3b", 0, 0, 0.5], ["S", "6c", 0, 0, 0.2482], ["S", "18h", 0.16, 0.84, 0.5792]], "relaxed_in": "r²SCAN+rVV10", "starting_structure": "a calculated one from the Alexandria database"}, "values": {"r²SCAN_gap_without_the_coupling_eV": 0.78, "r²SCAN_gap_with_the_coupling_eV": 0.77, "valence_top_at": "near k = (0.12, 0.13, 0)", "conduction_bottom_at": "Γ", "valence_spin_splitting_meV": 0, "valence_spin_splitting_coefficient_α_eV_Å": 0, "conduction_spin_splitting_meV": 0, "conduction_spin_splitting_coefficient_α_eV_Å": 0}, "ground_state": {"method": "r²SCAN+rVV10", "program": "dft", "energy_above_hull_meV_per_atom": 26, "magnetic_order": "none"}, "notes_on_the_results": {"notes": ["Without the coupling, the conduction edge at Γ has three levels within 98 meV. With it, the second pair of levels there lies 95 meV higher than the first, and the third 101 meV higher. The closest fit to one threefold level has a split-off energy of 8.9 meV. That doesn't count as a value, since unrelated levels can fit so small an energy by chance.", "Without the coupling, the valence edge isn't a threefold level that lies clear of the other bands, so it gets no split-off energy.", "The remaining notes are on the crystal's structure and ground state.", "The crystal's relaxation began in space group C2/m with 12 atoms in the primitive cell, and ended within 0.03 Å of the higher symmetry of space group R-3m.", "At its size, the gap in r²SCAN+rVV10 is typically 20 to 40% too narrow, by our tests, and can be under half the real one."]}, "run_times": {"this_property": ["r²SCAN single point, 2 runs (12 atoms): 12 s (48 k-points) and 15 s (5×5×5 k-mesh) on 4 vCPUs (AMD EPYC).", "r²SCAN single point with band energies, 4 runs (12 atoms, 100 k-points): from 6 s (bands at 38 k-points) to 13 s (bands at 146 k-points) on 16 vCPUs (AMD EPYC), summing to 34 s.", "r²SCAN+SOC single point with band energies (12 atoms, 60 k-points, with a search for the band edges over many further k-points): 17 s on 16 vCPUs (AMD EPYC).", "Together these used 15 vCPU-minutes."]}}